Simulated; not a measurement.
{"material": "Ag(111) on RhSi(110) (FeSi structure)", "family": "metal films on silicides and a germanide", "design": {"metal": "Ag(111)", "substrate": "RhSi(110)"}, "interface": "Ag(111) on RhSi(110) (FeSi structure)", "metal_structure": "fcc", "model": "A clean film on a clean face, at 0 K. It is strained to a common cell with at least six of its atoms to a layer, and never to a smaller one or a multiple of that, even where the two lattices match, so it usually meets the face at many different sites. The work of adhesion is the work to part them, or twice the metal's surface energy if that is less. The contact angle follows from it by the Young–Dupré equation.", "method": "r²SCAN+rVV10 with PAW at 450 eV, in the DFT code. The learned potential PET-MAD searched for the face's reconstruction and the film's placing, and DFT relaxed the lowest that it found, with the ceramic's lower half held and the film's outer layers rigid. There is no dipole correction. Each material's crystal and surface energy, and an insulator's band edges, were calculated once beforehand, and aren't among this design's timed runs.", "check_against_measurements": {"summary": "No measurement of wetting was found for these crystals, so the values are unchecked. On insulating oxides and halides, the same method's changes were 0.73 J/m² off, against 0.84 for predicting none.", "properties": {}}, "known_limit": "The work to part is the strained film's, while the metal's surface energy is the unstrained one. The contact angle, the cap on the work of adhesion and any interface energy therefore mix the two, and may be biased where the strain changes the film's area by over 5%, as it does in this cell. The size of that bias wasn't calculated.", "work_of_adhesion_J_per_m2": 2.22, "work_to_part_J_per_m2": 2.22, "work_to_part_before_sides_relax_J_per_m2": 2.39, "work_to_part_by_PET_MAD_J_per_m2": 1.68, "given_back_as_sides_relax_J_per_m2": {"film": 0.14, "ceramic": 0.04}, "contact_angle_degrees": 38, "metal_surface_energy_J_per_m2": 1.24, "ceramic_surface_energy_mean_of_both_faces_J_per_m2": 1.93, "first_layer_above_highest_ceramic_atom_angstrom": 1.86, "first_layer_to_nearest_ceramic_atom": {"Ag–Si": {"least_angstrom": 2.45, "mean_angstrom": 2.66, "film_atoms": 14, "film_atoms_near_the_least": 11, "near_means_within_angstrom": 0.35}, "Ag–Rh": {"least_angstrom": 2.81, "mean_angstrom": 3.01, "film_atoms": 14, "film_atoms_near_the_least": 13, "near_means_within_angstrom": 0.35}}, "in_the_top_angstrom_of_a_cell_of_the_bare_face": "2 Si and 1 Rh", "area_angstrom2": 92.6, "film_principal_strains": [-0.0173, -0.0639], "angle_as_laid_between_film_shortest_in_plane_bond_and_face_shortest_repeat_degrees": 31.2, "k_mesh": [5, 2, 1], "crystals": ["RhSi is indexed in P213, with a = 4.672 Å, as DFT relaxed it. It started from the Materials Project's entry mp-1483, which PET-MAD relaxed first."], "structure_relaxed_by_PET_MAD": {"cell_angstrom": [[0.0, 4.672, 0.0], [-19.824, 0.0, 0.0], [0.0, 0.0, 29.458]], "elements": ["Si", "Si", "Si", "Si", "Si", "Si", "Rh", "Rh", "Rh", "Rh", "Rh", "Rh", "Rh", "Rh", "Rh", "Si", "Si", "Si", "Rh", "Rh", "Rh", "Si", "Si", "Si", "Si", "Si", "Si", "Si", "Si", "Si", "Rh", "Rh", "Rh", "Rh", "Rh", "Rh", "Rh", "Rh", "Rh", "Si", "Si", "Si", "Rh", "Rh", "Rh", "Si", "Si", "Si", "Si", "Si", "Si", "Si", "Si", "Si", "Rh", "Rh", "Rh", "Rh", "Rh", "Rh", "Rh", "Rh", "Rh", "Si", "Si", "Si", "Rh", "Rh", "Rh", "Si", "Si", "Si", "Ag", "Ag", "Ag", "Ag", "Ag", "Ag", "Ag", "Ag", "Ag", "Ag", "Ag", "Ag", "Ag", "Ag", "Ag", "Ag", "Ag", "Ag", "Ag", "Ag", "Ag", "Ag", "Ag", "Ag", "Ag", "Ag", "Ag", "Ag", "Ag", "Ag", "Ag", "Ag", "Ag", "Ag", "Ag", "Ag", "Ag", "Ag", "Ag", "Ag", "Ag", "Ag", "Ag", "Ag", "Ag", "Ag", "Ag", "Ag", "Ag", "Ag", "Ag", "Ag", "Ag", "Ag", "Ag", "Ag"], "positions_angstrom": [[-1.767, 3.009, 5.5], [-8.374, 3.009, 5.5], [-14.982, 3.009, 5.5], [-4.385, 3.988, 6.058], [-10.993, 3.988, 6.058], [-17.601, 3.988, 6.058], [-2.353, 0.662, 6.05], [-8.96, 0.662, 6.05], [-15.568, 0.662, 6.05], [-4.891, 1.703, 6.742], [-11.499, 1.703, 6.742], [-18.107, 1.703, 6.742], [-0.014, 3.955, 6.918], [-6.622, 3.955, 6.918], [-13.23, 3.955, 6.918], [-0.556, 1.567, 7.457], [-7.163, 1.567, 7.457], [-13.771, 1.567, 7.457], [-2.608, 3.029, 7.741], [-9.216, 3.029, 7.741], [-15.824, 3.029, 7.741], [-3.304, 0.719, 8.247], [-9.912, 0.719, 8.247], [-16.52, 0.719, 8.247], [-4.988, 3.056, 8.676], [-11.595, 3.056, 8.676], [-18.203, 3.056, 8.676], [-1.038, 3.922, 9.295], [-7.646, 3.922, 9.295], [-14.253, 3.922, 9.295], [-5.649, 0.64, 9.315], [-12.257, 0.64, 9.315], [-18.864, 0.64, 9.315], [-1.652, 1.622, 9.936], [-8.26, 1.622, 9.936], [-14.868, 1.622, 9.936], [-3.318, 3.955, 10.329], [-9.929, 3.954, 10.327], [-16.538, 3.948, 10.323], [-3.912, 1.582, 10.933], [-10.526, 1.582, 10.944], [-17.14, 1.578, 10.923], [-5.931, 2.983, 10.945], [-12.534, 2.975, 10.974], [-19.163, 2.998, 10.944], [-19.807, 0.707, 11.568], [-6.585, 0.711, 11.558], [-13.195, 0.707, 11.576], [-1.652, 3.081, 11.997], [-8.268, 3.074, 11.993], [-14.889, 3.072, 11.993], [-4.388, 3.907, 12.731], [-11.012, 3.898, 12.771], [-17.635, 3.899, 12.704], [-2.314, 0.721, 12.547], [-8.949, 0.712, 12.549], [-15.557, 0.714, 12.548], [-4.952, 1.621, 13.31], [-11.58, 1.614, 13.385], [-18.208, 1.603, 13.281], [-0.049, 4.001, 13.582], [-6.644, 4.018, 13.545], [-13.286, 4.011, 13.57], [-0.608, 1.622, 14.234], [-7.169, 1.636, 14.165], [-13.866, 1.64, 14.178], [-2.631, 3.022, 14.243], [-9.216, 3.01, 14.268], [-15.919, 3.016, 14.225], [-3.26, 0.683, 14.696], [-9.791, 0.698, 14.728], [-16.549, 0.685, 14.705], [-15.893, 6.566, 16.885], [-14.484, 4.228, 16.357], [-18.696, 6.555, 16.182], [-17.356, 4.2, 16.785], [-21.564, 6.581, 16.743], [-20.175, 4.225, 16.459], [-24.487, 6.66, 16.384], [-23.049, 4.245, 16.888], [-27.316, 6.674, 16.65], [-25.909, 4.328, 16.386], [-30.175, 6.647, 16.863], [-28.725, 4.308, 16.857], [-32.903, 6.55, 16.617], [-31.511, 4.225, 15.958], [-15.887, 3.554, 19.177], [-14.469, 5.881, 19.176], [-18.764, 3.512, 19.07], [-17.351, 5.871, 19.178], [-21.564, 3.533, 19.175], [-20.146, 5.852, 19.044], [-24.444, 3.528, 19.149], [-23.005, 5.885, 19.172], [-27.229, 3.553, 19.142], [-25.814, 5.874, 18.954], [-30.1, 3.567, 19.206], [-28.646, 5.903, 19.204], [-32.889, 3.572, 18.876], [-31.51, 5.892, 19.18], [-15.913, 5.157, 21.606], [-14.497, 2.821, 21.606], [-18.745, 5.157, 21.606], [-17.329, 2.821, 21.606], [-21.577, 5.157, 21.606], [-20.161, 2.821, 21.606], [-24.409, 5.157, 21.606], [-22.993, 2.821, 21.606], [-27.241, 5.157, 21.606], [-25.825, 2.821, 21.606], [-30.073, 5.157, 21.606], [-28.657, 2.821, 21.606], [-32.905, 5.157, 21.606], [-31.489, 2.821, 21.606], [-15.913, 6.715, 23.958], [-14.497, 4.379, 23.958], [-18.745, 6.715, 23.958], [-17.329, 4.379, 23.958], [-21.577, 6.715, 23.958], [-20.161, 4.379, 23.958], [-24.409, 6.715, 23.958], [-22.993, 4.379, 23.958], [-27.241, 6.715, 23.958], [-25.825, 4.379, 23.958], [-30.073, 6.715, 23.958], [-28.657, 4.379, 23.958], [-32.905, 6.715, 23.958], [-31.489, 4.379, 23.958]]}, "structure_relaxed_by_DFT": {"cell_angstrom": [[0.0, 4.672, 0.0], [-19.824, 0.0, 0.0], [0.0, 0.0, 29.458]], "elements": ["Si", "Si", "Si", "Si", "Si", "Si", "Rh", "Rh", "Rh", "Rh", "Rh", "Rh", "Rh", "Rh", "Rh", "Si", "Si", "Si", "Rh", "Rh", "Rh", "Si", "Si", "Si", "Si", "Si", "Si", "Si", "Si", "Si", "Rh", "Rh", "Rh", "Rh", "Rh", "Rh", "Rh", "Rh", "Rh", "Si", "Si", "Si", "Rh", "Rh", "Rh", "Si", "Si", "Si", "Si", "Si", "Si", "Si", "Si", "Si", "Rh", "Rh", "Rh", "Rh", "Rh", "Rh", "Rh", "Rh", "Rh", "Si", "Si", "Si", "Rh", "Rh", "Rh", "Si", "Si", "Si", "Ag", "Ag", "Ag", "Ag", "Ag", "Ag", "Ag", "Ag", "Ag", "Ag", "Ag", "Ag", "Ag", "Ag", "Ag", "Ag", "Ag", "Ag", "Ag", "Ag", "Ag", "Ag", "Ag", "Ag", "Ag", "Ag", "Ag", "Ag", "Ag", "Ag", "Ag", "Ag", "Ag", "Ag", "Ag", "Ag", "Ag", "Ag", "Ag", "Ag", "Ag", "Ag", "Ag", "Ag", "Ag", "Ag", "Ag", "Ag", "Ag", "Ag", "Ag", "Ag", "Ag", "Ag", "Ag", "Ag"], "positions_angstrom": [[-1.767, 3.009, 5.5], [-8.374, 3.009, 5.5], [-14.982, 3.009, 5.5], [-4.385, 3.988, 6.058], [-10.993, 3.988, 6.058], [-17.601, 3.988, 6.058], [-2.353, 0.662, 6.05], [-8.96, 0.662, 6.05], [-15.568, 0.662, 6.05], [-4.891, 1.703, 6.742], [-11.499, 1.703, 6.742], [-18.107, 1.703, 6.742], [-0.014, 3.955, 6.918], [-6.622, 3.955, 6.918], [-13.23, 3.955, 6.918], [-0.556, 1.567, 7.457], [-7.163, 1.567, 7.457], [-13.771, 1.567, 7.457], [-2.608, 3.029, 7.741], [-9.216, 3.029, 7.741], [-15.824, 3.029, 7.741], [-3.304, 0.719, 8.247], [-9.912, 0.719, 8.247], [-16.52, 0.719, 8.247], [-4.988, 3.056, 8.676], [-11.595, 3.056, 8.676], [-18.203, 3.056, 8.676], [-1.038, 3.922, 9.295], [-7.646, 3.922, 9.295], [-14.253, 3.922, 9.295], [-5.649, 0.64, 9.315], [-12.257, 0.64, 9.315], [-18.864, 0.64, 9.315], [-1.652, 1.622, 9.936], [-8.26, 1.622, 9.936], [-14.868, 1.622, 9.936], [-3.318, 3.948, 10.334], [-9.931, 3.943, 10.343], [-16.538, 3.946, 10.324], [-3.912, 1.579, 10.939], [-10.53, 1.576, 10.954], [-17.133, 1.576, 10.93], [-5.936, 2.984, 10.936], [-12.553, 2.991, 10.942], [-19.158, 2.989, 10.932], [-19.8, 0.707, 11.561], [-6.577, 0.706, 11.564], [-13.188, 0.706, 11.569], [-1.637, 3.068, 11.99], [-8.245, 3.067, 11.994], [-14.866, 3.062, 11.981], [-4.376, 3.9, 12.71], [-10.984, 3.889, 12.722], [-17.617, 3.901, 12.684], [-2.304, 0.711, 12.532], [-8.904, 0.711, 12.53], [-15.531, 0.699, 12.527], [-4.928, 1.614, 13.291], [-11.552, 1.595, 13.291], [-18.18, 1.606, 13.263], [-0.035, 4.022, 13.55], [-6.62, 4.02, 13.545], [-13.257, 4.01, 13.557], [-0.568, 1.631, 14.21], [-7.137, 1.637, 14.168], [-13.817, 1.639, 14.145], [-2.608, 3.01, 14.222], [-9.211, 3.0, 14.233], [-15.891, 2.998, 14.184], [-3.238, 0.673, 14.687], [-9.804, 0.69, 14.687], [-16.521, 0.665, 14.685], [-15.88, 6.525, 16.854], [-14.468, 4.182, 16.293], [-18.689, 6.506, 16.189], [-17.334, 4.15, 16.738], [-21.546, 6.55, 16.712], [-20.16, 4.183, 16.415], [-24.463, 6.637, 16.401], [-23.032, 4.214, 16.854], [-27.293, 6.664, 16.646], [-25.889, 4.31, 16.37], [-30.164, 6.628, 16.82], [-28.716, 4.294, 16.791], [-32.897, 6.496, 16.59], [-31.506, 4.183, 15.947], [-15.874, 3.564, 19.106], [-14.458, 5.894, 19.136], [-18.758, 3.507, 19.005], [-17.349, 5.876, 19.108], [-21.554, 3.53, 19.112], [-20.136, 5.845, 18.984], [-24.442, 3.527, 19.088], [-22.998, 5.887, 19.105], [-27.227, 3.56, 19.066], [-25.808, 5.874, 18.934], [-30.1, 3.582, 19.125], [-28.642, 5.91, 19.134], [-32.879, 3.594, 18.743], [-31.511, 5.914, 19.121], [-15.916, 5.161, 21.505], [-14.5, 2.824, 21.505], [-18.748, 5.161, 21.505], [-17.332, 2.824, 21.505], [-21.58, 5.161, 21.505], [-20.164, 2.824, 21.505], [-24.412, 5.161, 21.505], [-22.996, 2.824, 21.505], [-27.244, 5.161, 21.505], [-25.828, 2.824, 21.505], [-30.076, 5.161, 21.505], [-28.66, 2.824, 21.505], [-32.908, 5.161, 21.505], [-31.492, 2.824, 21.505], [-15.916, 6.718, 23.858], [-14.5, 4.382, 23.858], [-18.748, 6.718, 23.858], [-17.332, 4.382, 23.858], [-21.58, 6.718, 23.858], [-20.164, 4.382, 23.858], [-24.412, 6.718, 23.858], [-22.996, 4.382, 23.858], [-27.244, 6.718, 23.858], [-25.828, 4.382, 23.858], [-30.076, 6.718, 23.858], [-28.66, 4.382, 23.858], [-32.907, 6.718, 23.858], [-31.492, 4.382, 23.858]]}, "run_times": ["search of a film's placings with PET-MAD (128 atoms): 92 s on 16 vCPUs (AMD EPYC).", "r²SCAN+rVV10 relaxation of a slab, 5 runs (56 to 128 atoms): 71 to 515 s each on 16 vCPUs (AMD EPYC, Intel Xeon)."]}